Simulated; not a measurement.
{"formula": "CsPuCl5", "space_group": "C2/c", "property": "band gap", "method": {"name": "HSE06, without phonons or spin–orbit coupling", "program": "dft", "known_error": "We have no test on such magnets, and in our tests on four magnetic dioxides of actinides HSE06 missed the measured gap by 0.3 eV on average."}, "notes": ["The least direct gap is taken within one spin.", "Spin–orbit coupling, which is left out, splits a partly filled f shell, and may change this gap markedly.", "Coordinates of k are in the reciprocal axes of the conventional cell.", "The remaining notes are on the crystal's structure and ground state.", "A partly filled 5f shell has several states in r²SCAN, and a calculation can end in one that is up to 0.1 eV per atom above the lowest, with another gap and another ranking of the magnetic orders.", "r²SCAN puts the filled 5f levels of plutonium too high and the empty ones too low, so the real gap may be much wider than r²SCAN's, as it was by 1.5 to 2 eV in our tests of three dioxides.", "r²SCAN+rVV10 can choose the wrong magnetic order, or give one to a crystal that really has none."], "caution": "The crystal's structure or ground state is in some doubt; see the notes after the results.", "values": {"band_gap_eV": 2.48, "gap_type": "indirect", "valence_top_at": "Γ", "conduction_bottom_at": "zone-boundary point k = (0.5, 0.5, 0)", "least_direct_gap_eV": 2.52, "least_direct_gap_at": "Γ", "band_gap_with_spin_orbit_eV": null}, "structure": {"cell": {"a": 12.108, "b": 7.443, "c": 10.986, "beta": 116.4}, "sites": [["Cs", "4e", 0, 0.4987, 0.25], ["Pu", "4a", 0, 0, 0], ["Cl", "4e", 0, 0.005, 0.25], ["Cl", "8f", 0.1442, 0.2701, 0.0645], ["Cl", "8f", 0.1711, 0.2321, 0.5935]], "relaxed_in": "r²SCAN+rVV10", "starting_structure": "a calculated one from the Alexandria database"}, "ground_state": {"method": "r²SCAN+rVV10", "program": "dft", "energy_above_hull_meV_per_atom": 59, "band_gap_eV": 0.96, "band_gap_with_spin_orbit_eV": 0.89, "magnetic_order": "ferromagnetic", "kind_of_order_is_decided_in_this_method": false}, "notes_on_the_results": {"notes": ["Both edges belong to the majority spin.", "HSE06 with spin–orbit coupling isn't set up here for magnets. The change that the coupling makes in r²SCAN+rVV10 would leave a gap of 2.41 eV, but what it does to this partly filled shell there needn't hold in HSE06.", "The remaining notes are on the crystal's structure and ground state.", "The crystal's relaxation moved far from the starting structure.", "The ground state's moments on plutonium are the spins alone, without the orbital moments that spin–orbit coupling brings. The real moments on plutonium, and their order, may be quite different, or they may vanish.", "The magnetic order is undecided, since the lowest states are too close to rank with confidence.", "The gap depends on the order: in r²SCAN+rVV10 and on the same k-points, another state, with opposed spins and no net moment, has a gap that is 0.06 eV wider."]}, "run_times": {"this_property": ["HSE06 single point with band energies, 2 runs (14 atoms, 18 k-points, bands at 5 k-points, spin-polarised): 12 to 15 min each on 16 vCPUs (Intel Xeon).", "PBEsol+U single point, 2 runs (14 atoms, 9 k-points, spin-polarised): 20 s to 2.1 min each on 4 vCPUs (Intel Xeon).", "PBEsol+U search for the lowest filling of the orbitals (14 atoms, 9 k-points, spin-polarised, light settings): 3.5 min on 4 vCPUs (Intel Xeon).", "Together these used 7.7 vCPU-hours."]}}